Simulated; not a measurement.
{"formula": "NiPdIrO6", "space_group": "P-31c", "property": "effective masses", "method": {"name": "r²SCAN+U without spin–orbit coupling or phonons, as the bare bands' conductivity masses, averaged over each edge's carriers at 300 K", "program": "The DFT code and BoltzTraP2 26.3.1", "known_error": "Our tests don't cover masses that fail their checks, or that are from a gap under 0.1 eV."}, "notes": ["Carrier masses, by BoltzTraP2 on the DFT code's bands in r²SCAN+U without spin–orbit coupling, whose gap is 0.07 eV. They are averaged over the carriers in all of a band edge's valleys at 300 K, with one relaxation time. Below, k is in the reciprocal axes of the conventional cell. The figures in these notes are only a guide, and aren't given as values.", "These masses can depend strongly on the U, and with the same U two codes differed by a quarter in one of our tests. Real carriers in such a crystal may hop as small polarons, which are left out.", "The remaining notes are on the crystal's structure and ground state.", "The magnetic orders were compared without spin–orbit coupling, which is strong on Ir, and can change which is lowest.", "r²SCAN+U can choose the wrong magnetic order, or give one to a crystal that really has none."], "caution": "Some of these results are doubtful; see the notes after them.", "values": {"electron_mass_mₑ": null, "hole_mass_mₑ": null}, "structure": {"cell": {"a": 5.051, "c": 8.657}, "sites": [["Ni", "2b", 0, 0, 0], ["Pd", "2c", "1/3", "2/3", 0.25], ["Ir", "2d", "2/3", "1/3", 0.25], ["O", "12i", 0.0091, 0.3529, 0.6274]], "relaxed_in": "r²SCAN+U (U = 2.4 eV on Ni)", "starting_structure": "a calculated one from the Alexandria database"}, "ground_state": {"method": "r²SCAN+U", "program": "dft", "energy_above_hull_meV_per_atom": 85, "magnetic_order": "ferrimagnetic", "kind_of_order_is_decided_in_this_method": false}, "notes_on_the_results": {"notes": ["Electrons, whose edge lies at a point near k = (0.33, 0.33, 0.28): 0.87 mₑ in the ab plane and 4.54 along c, with a harmonic mean of 1.19. Their density-of-states mass, that of one band with both spins which would hold as many carriers as all their valleys do, is 1.48 mₑ. At the edge's own wavevector, the next band of its spin lies 0.13 eV higher. Among the states within 0.1 eV of the edge, that vertical distance falls to about 0.01 eV. The other spin's edge lies about 1.56 eV higher.", "Holes, whose edge lies at a point near k = (0.56, −0.28, 0.39): 4.61 mₑ in the ab plane and 2.52 along c, with a harmonic mean of 3.61. Their density-of-states mass, that of one band with both spins which would hold as many carriers as all their valleys do, is 8.07 mₑ. At the edge's own wavevector, the next band of its spin lies 0.10 eV lower. Among the states within 0.1 eV of the edge, that vertical distance falls to zero. The other spin's edge lies about 0.02 eV lower.", "With a gap under 0.1 eV the masses are unsure, since a slight error in the levels could close it, or change a light mass greatly.", "The remaining notes are on the crystal's structure and ground state.", "The magnetic order is undecided, since the lowest states are too close to rank with confidence.", "The gap depends on the order: in r²SCAN+U and on the same k-points, another state, with opposed spins and no net moment, has a gap that is 0.23 eV wider.", "The crystal has moments on Ir, which has no U, and in our tests on such compounds so narrow a gap in r²SCAN+U was typically a seventh of HSE06's."]}, "run_times": {"this_property": ["r²SCAN+U single point with band energies, 7 runs (18 atoms, 320 k-points, spin-polarised): from 8 s (bands at 26 k-points) to 81 s (bands at 320 k-points) on 16 vCPUs, summing to 4.3 min.", "BoltzTraP2, band interpolation and Boltzmann transport (18 atoms, 12 bands, 510 irreducible k-points): 41 s on 4 vCPUs (AMD EPYC).", "Together these used 71 vCPU-minutes."]}}